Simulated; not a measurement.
{"formula": "PbMgZnF6", "space_group": "P-31c", "property": "band gap", "method": {"name": "HSE06, without phonons or spin–orbit coupling, but for the values that name the coupling", "program": "dft", "known_error": "In our tests on ten halides of Tl or Pb, HSE06 without spin–orbit coupling missed the measured gap by 0.3 eV on average, either way."}, "notes": ["HSE06's band edges were sought on its k-mesh, at points where the ground state's bands lie at or near their edges, and where its own levels pointed to a narrower gap. So a place that symmetry doesn't fix is usually taken from those bands, and is only rough.", "The change that spin–orbit coupling makes to the gap is from HSE06 made self-consistent with it.", "In our tests on five halides of Tl or Pb, HSE06's gap with the coupling was 0.4 to 1.0 eV narrower than the measured one.", "Coordinates of k are in the reciprocal axes of the conventional cell."], "structure": {"cell": {"a": 5.305, "c": 10.461}, "sites": [["Pb", "2b", 0, 0, 0], ["Mg", "2c", "1/3", "2/3", 0.25], ["Zn", "2d", "2/3", "1/3", 0.25], ["F", "12i", 0.0061, 0.3728, 0.1449]], "relaxed_in": "r²SCAN", "starting_structure": "a calculated one from the Alexandria database"}, "values": {"band_gap_eV": 6.16, "gap_type": "indirect", "valence_top_at": "near k = (0.33, 0.33, 0.41)", "conduction_bottom_at": "Γ", "least_direct_gap_eV": 6.45, "least_direct_gap_at": "Γ", "band_gap_with_spin_orbit_eV": 5.72, "least_direct_gap_with_spin_orbit_eV": 5.94}, "ground_state": {"method": "r²SCAN", "program": "dft", "energy_above_hull_meV_per_atom": 19, "band_gap_eV": 5.09, "band_gap_with_spin_orbit_eV": 4.67, "magnetic_order": "none"}, "run_times": {"this_property": ["HSE06 single point with band energies, 2 runs (18 atoms, 32 k-points): 12 s (bands at 1 k-point) and 23 s (bands at 2 k-points) on 16 vCPUs (AMD EPYC).", "HSE06+SOC single point with band energies (18 atoms, 32 k-points, bands at 1 k-point): 57 s on 32 vCPUs (AMD EPYC).", "Together these used 40 vCPU-minutes."]}}